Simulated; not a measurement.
{"material": "amorphous Si₇₂B₂₈ oxide", "nominal_atomic_percent": {"B": 9.79, "O": 65.03, "Si": 25.17}, "how_its_cells_were_made": "The learned potential PET-MAD-S 1.6 cooled 6 melts of about 102 atoms (starting temperature 4400 to 4500 K) at 120 K/ps, with its pressure corrected to DFT's, to 45% of their starting temperature, and then to 300 K in a few ps. VASP, in r²SCAN+rVV10 without spin, then relaxed each glass's atoms and volume at 0 K. Springs kept the hot anions from pairing. So fast a quench leaves more disorder than a real glass has, and the composition may really crystallise or unmix.", "caution": "Some of these results are doubtful; see the notes after them.", "cells": 6, "density": {"method": "The volume that VASP's r²SCAN+rVV10 gave after the learned potential's quench.", "known_error": "It was 4% from the measured density (root mean square) in 45 oxide glasses and dense films.", "caution": "Some of these results are doubtful; see the notes after them.", "g_per_cm3": 2.12, "notes_on_the_results": {"caution": ["In cell 5, 12% of the volume lies over 2.2 Å from any atom, where silica's cells have under 10%. Such holes can put the density, the conductivity and the dielectric constants far under a dense film's."]}}, "thermal_conductivity": {"method": "Calculated by the harmonic theory of Allen and Feldman, in r²SCAN+rVV10 without spin, by our plane-wave PAW DFT code. That relaxed each cell's atoms again at its volume, to 0.003 eV/Å, and found its force constants by perturbation theory, at 500 eV and Γ. They were interpolated to 4×4×4 wavevectors, with the long-ranged forces of the Born charges. A mode's diffusivity sums its couplings to the others by the heat flux, and we gave that sum's delta function a Gaussian's standard deviation of 1.6 meV, which is four spacings of the lower half of the modes. The modes have Bose–Einstein statistics, and the structure is frozen at every temperature. Anharmonicity, the long free paths of sound waves, any electrons' heat and a film's interfaces are left out.", "known_error": "It usually reads low, and it failed its check on films. For about 55 bulk oxide glasses at room temperature, it gave a median 0.8 of the measured value, and 0.65 to 1.1 for eight in ten. About a quarter of those were measured as diffusivities, which we multiplied by our own heat capacities. For 19 oxide and nitride films the median was 0.8 too, but that range was 0.5 to 1.6, and it predicted the changes between one laboratory's films no better than assuming none. In–Zn and In–Ga–Zn oxides read 0.45 to 0.75, and no oxide of Hf or Zr could be checked. Other temperatures are nearly unchecked, and the cold values can be much lower still, as Si₃N₄'s was at 100 K.", "numerical_tests": "In tests on three to fourteen oxide cells each, other k-points, a higher cutoff or HSE06 moved the value at 300 K by under 2%. Twice the atoms moved Al₂O₃'s by 2%, and SiO₂'s by −1 ± 8%. VASP's force constants, with our own sum, agreed within 3% in two cells.", "at_300_k_w_per_m_k": 0.815, "its_standard_error_over_the_cells": 0.01, "by_cell_at_300_k_w_per_m_k": {"1": 0.801, "2": 0.851, "3": 0.854, "4": 0.797, "5": 0.797, "6": 0.789}, "thermal_diffusivity_at_300_k_mm2_per_s": 0.505, "by_temperature_w_per_m_k": {"100 K": 0.403, "150 K": 0.559, "200 K": 0.67, "250 K": 0.752, "300 K": 0.815, "400 K": 0.903, "500 K": 0.96, "600 K": 0.999}}, "minimum_thermal_conductivity": {"method": "Cahill and Pohl's formula, for comparison, with the speeds of sound from Voigt's averages of VASP's r²SCAN+rVV10 elastic constants. For those a learned potential proposed how the ions follow a strain.", "known_error": "For about 75 oxides and nitrides, the value at 300 K was a median 1.0 times the measured one, and 0.7 to 1.6 for eight in ten. Such cells' Young's moduli average about a fifth under the measured ones, so the speeds are probably a tenth low.", "longitudinal_and_transverse_speeds_km_per_s": [5.31, 3.16], "at_300_k_w_per_m_k": 0.96, "at_high_temperature_w_per_m_k": 1.1}, "thermodynamics": {"method": "Our harmonic sums over the same r²SCAN+rVV10 modes of our DFT code, at constant volume.", "known_error": "They weren't checked against measurements. They leave out anharmonicity, expansion, the glass transition and the configurational entropy.", "heat_capacity_j_per_g_k": {"100 K": 0.277, "150 K": 0.426, "200 K": 0.556, "250 K": 0.667, "300 K": 0.763, "400 K": 0.913, "500 K": 1.02, "600 K": 1.1}, "vibrational_entropy_at_300_k_j_per_k_and_mole_of_atoms": 13.8, "zero_point_energy_mev_per_atom": 112.0}, "vibrations": {"method": "Our sums over the same harmonic r²SCAN+rVV10 modes and Allen–Feldman diffusivities of our DFT code, with the cells pooled. A participation ratio is 1 where all atoms share a mode's energy equally.", "known_error": "They weren't checked against measurements. In four cells of various glasses, VASP's wavenumbers agreed within about 5 cm⁻¹ (root mean square). So small a cell describes the lowest band poorly, and overstates a localised mode's participation ratio.", "columns": ["per cent of the modes", "their mean diffusivity in mm²/s", "per cent of the conductivity at 300 K", "their mean participation ratio at Γ", "per cent of the infrared intensity at Γ, by the Born charges of every cell"], "by_wavenumber_per_cm": {"0 to 100": [6.8, 0.825, 19.5, 0.45, 0.0], "100 to 200": [10.7, 0.713, 25.6, 0.46, 0.1], "200 to 300": [10.5, 0.603, 19.6, 0.46, 0.6], "300 to 400": [11.6, 0.465, 15.0, 0.46, 2.6], "400 to 500": [10.9, 0.335, 8.9, 0.44, 7.7], "500 to 600": [5.4, 0.25, 2.7, 0.36, 2.7], "600 to 700": [6.6, 0.301, 3.2, 0.27, 2.8], "700 to 800": [5.8, 0.339, 2.6, 0.31, 3.0], "800 to 900": [5.8, 0.156, 1.0, 0.22, 4.2], "900 to 1000": [4.4, 0.075, 0.3, 0.13, 8.1], "1000 to 1100": [6.7, 0.158, 0.6, 0.16, 28.1], "1100 to 1200": [7.1, 0.226, 0.7, 0.2, 16.2], "1200 to 1300": [1.9, 0.145, 0.1, 0.08, 4.6], "1300 to 1400": [3.2, 0.187, 0.1, 0.1, 11.5], "1400 to 1500": [2.2, 0.253, 0.1, 0.08, 6.8], "1500 to 1600": [0.3, 0.059, 0.0, 0.03, 0.8], "2000 to 2100": [0.1, 0.019, 0.0, 0.02, 0.2]}}, "dielectric_response": {"method": "Perturbation theory in r²SCAN+rVV10 by our DFT code, on a shifted 2×2×2 mesh, with the ions' part from the harmonic modes at Γ. One soft mode can dominate that part in a cell, so these are medians over every cell.", "known_error": "These weren't themselves checked against measurements. In 356 oxide cells both constants were a median 2% above those of a method in VASP, whose static constant erred by about 25% against measured oxides. That one was 1.6 to 1.8 times too high for five of nine films with much La or Zr, and only 0.4 to 0.6 of the four highest measured constants, those of Nb₂O₅, SrTa₂O₆, LaLuO₃ and a bismuth borate.", "electronic_dielectric_constant": 2.13, "static_dielectric_constant": 3.65, "mean_born_charges_e": {"B": 2.2, "O": -1.58, "Si": 3.23}}, "notes_on_the_results": {"caution": ["In these cells, as last relaxed in r²SCAN+rVV10 by our DFT code, boron has only two neighbours within 2 Å at 1 of 60 sites. The learned potential's fast quench often leaves such atoms, which a real glass needn't have. In r²SCAN+rVV10, cells with them typically have a harmonic mode at 1,800 to 2,100 cm⁻¹, which cells without them lack."]}, "run_times": ["r²SCAN+rVV10 relaxation, perturbation theory with a field and Allen–Feldman sums in our DFT code, 6 runs (100 to 103 atoms): 361 to 812 s each on 16 vCPUs (AMD EPYC)."]}